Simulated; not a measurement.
{"formula": "Sr2Ni3CuAs4", "space_group": "P-4m2", "property": "relaxed structure and formation energy", "method": {"name": "r²SCAN", "program": "dft", "known_error": "On compounds other than oxides and halides in our tests, it missed measured formation enthalpies by 0.06 eV per atom and volumes by 1.6% on average. Its competing phases and elements may have used any of our builds. Put on one zero, their energies agreed within 0.13 meV per atom in nine of ten, but about one magnetic run in fifty ended in another state."}, "notes": ["A learned potential took the relaxation's first steps, and DFT finished it. No distortion of lower symmetry was looked for, except any that an order of spins or orbitals brings, so the crystal may be unstable against one.", "The hull is built from a list of measured and predicted phases of these elements, in the same method. Most of those were relaxed by a learned potential and then loosely by DFT, which in a few left the potential's cell as it was.", "In our tests the cohesive energies of 22 transition metals missed by 0.4 eV per atom on average, and a compound carries its elements' errors in proportion.", "The states at the Fermi level are averaged over about 0.1 eV.", "A label such as Ni1 counts that element's sites, in the structure's order.", "Our list of phases has no other structure of this formula, so none was compared."], "values": {"formation_energy_eV_per_atom": -0.692, "energy_above_hull_meV_per_atom": 15, "cohesive_energy_eV_per_atom": 3.98, "band_gap_eV": 0.0, "states_at_fermi_level_per_eV_per_atom": 0.44, "unenhanced_sommerfeld_coefficient_mJ_per_K2_per_mol_of_atoms": 1.04, "density_g_per_cm3": 6.79, "volume_Å3_per_atom": 17.48, "magnetic_order": "none", "dimensions_of_bonding": 3, "is_polar": false, "nearest_neighbours_Å": {"Ni–As": 2.4, "Cu–As": 2.49, "Sr–As": 3.21}, "neighbours": {"Sr": "8 As (4 at 3.21 and 4 at 3.22 Å), 6 Ni (2 at 3.22 and 4 at 3.27 Å) and 2 Cu at 3.22 Å [1 more As at 3.73 Å]", "Ni1": "4 As at 2.49 Å, 4 Cu at 3.00 Å and 4 Sr at 3.22 Å [NiAs₄ tetrahedron, angles 106 to 117°]", "Ni2": "5 As (4 at 2.40 and 1 at 2.44 Å) [distorted NiAs₅ square pyramid]", "Cu": "4 As at 2.49 Å, 4 Ni at 3.00 Å and 4 Sr at 3.22 Å [CuAs₄ tetrahedron, angles 106 to 117°]", "As1 and As2": "4 Ni at 2.40 Å and 4 Sr at 3.22 Å", "As3": "3 Ni (1 at 2.44 and 2 at 2.49 Å), 2 Cu at 2.49 Å and 4 Sr at 3.21 Å"}, "shortest_distances_of_other_pairs_Å": {"Ni–Ni": 3.74}, "lowest_mixture_of_other_formulas": [{"formula": "SrNi2As2", "space_group": "I4/mmm", "share_of_atoms": 0.5, "formation_energy_eV_per_atom": -0.729, "structure_is_from": "the Materials Project"}, {"formula": "SrCuAs", "space_group": "P6_3/mmc", "share_of_atoms": 0.3, "formation_energy_eV_per_atom": -0.944, "structure_is_from": "the Materials Project"}, {"formula": "Ni11As8", "space_group": "P4_12_12", "share_of_atoms": 0.136, "formation_energy_eV_per_atom": -0.309, "structure_is_from": "the Materials Project"}, {"formula": "NiAs2", "space_group": "Pnnm", "share_of_atoms": 0.064, "formation_energy_eV_per_atom": -0.28, "structure_is_from": "the Materials Project"}], "energy_above_that_mixture_meV_per_atom": 15}, "structure": {"cell": {"a": 4.242, "c": 9.713}, "sites": [["Sr", "2g", 0, 0.5, 0.25], ["Ni", "1a", 0, 0, 0], ["Ni", "2g", 0, 0.5, 0.6149], ["Cu", "1b", 0.5, 0.5, 0], ["As", "1c", 0.5, 0.5, 0.5], ["As", "1d", 0, 0, 0.5], ["As", "2g", 0, 0.5, 0.8664]], "relaxed_in": "r²SCAN", "before_relaxation": {"source": "a calculated one from the Alexandria database", "space_group": "P-4m2", "cell": {"a": 4.283, "c": 9.768}, "sites": [["Sr", "2g", 0, 0.5, 0.2492], ["Ni", "1a", 0, 0, 0], ["Ni", "2g", 0, 0.5, 0.6165], ["Cu", "1b", 0.5, 0.5, 0], ["As", "1c", 0.5, 0.5, 0.5], ["As", "1d", 0, 0, 0.5], ["As", "2g", 0, 0.5, 0.8666]]}}, "notes_on_the_results": {"notes": ["Through its 8 As, Sr shares faces with 4 Sr and 5 Ni, edges with 4 Sr, 2 Ni and 2 Cu, and corners with 4 Sr, 8 Ni and 4 Cu. Through its 4 As, Ni1 shares edges with 4 Sr and 4 Cu, and corners with 8 Sr and 8 Ni (Ni–As–Ni 117 to 121°). Through its 5 As, Ni2 shares faces with 5 Sr, edges with 4 Ni, and corners with 4 Sr, 6 Ni (Ni–As–Ni 121 to 125°) and 2 Cu. Through its 4 As, Cu shares edges with 4 Sr and 4 Ni, and corners with 8 Sr, 4 Ni and 4 Cu (Cu–As–Cu 117°).", "The formation energy is relative to fcc Sr (ferromagnetic in r²SCAN, unlike the real metal; the moments lower that metal by about 8 meV per Sr atom), ferromagnetic fcc Ni, fcc Cu and black As (not its usual form).", "No lower state came from starting with parallel or opposed spins."]}, "run_times": {"relaxation_and_ground_state": ["The learned potential PET-OMat, first guess at the structure, which DFT may not use (10 atoms): 11 s on 4 vCPUs (AMD EPYC).", "r²SCAN single point, 9 runs: from 12 s (10 atoms, 196 k-points, light settings) to 71 s (20 atoms, 98 k-points, spin-polarised, light settings) on 4 vCPUs (AMD EPYC), summing to 3.8 min.", "r²SCAN single point, 2 runs (20 atoms, spin-polarised, light settings): 20 s (100 k-points) and 34 s (128 k-points) on 16 vCPUs (AMD EPYC).", "r²SCAN relaxation (10 atoms, 256 k-points, 5 steps): 11 s on 16 vCPUs (AMD EPYC).", "r²SCAN single point with band energies (10 atoms, 256 k-points, bands at 126 k-points): 14 s on 16 vCPUs (AMD EPYC).", "Together these used 37 vCPU-minutes."]}}